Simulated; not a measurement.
{"formula": "C18H10N4O4Zn", "space_group": "P-1", "property": "surface energy and band edges", "of": {"face": "(0 1 -1)", "termination": "half a plane of C, with H at 0.31 Å beneath it as cut"}, "method": {"name": "r²SCAN+rVV10 on a slab, with HSE06 for the band edges that are marked so", "program": "dft", "known_error": "In our tests on ten faces, ionisation energies were on average 0.4 eV off in HSE06 and 0.8 in r²SCAN, and up to 1.1 and 1.7 too low (MgO), and seven faces' affinities 0.3 and 0.4 eV off on average, and up to 0.9 and 1.2; the surface energy is untested."}, "notes": ["Layers, chains or molecules can stay where the learned potential left them, with forces under the limit, so the outer atoms' moves are unsure.", "The cut leaves half of one plane on each side, and a face that ends in a whole plane can have very different values.", "The cut breaks 2.1 C–C (1.33 Å) and 2.1 C–H (1.08 Å) bonds per nm², for the two new faces together.", "The slab is bare and stoichiometric. A learned potential (PET-OMat) chose its cut and starting positions, from which r²SCAN+rVV10 relaxed it, with its middle held. A reconstruction may have been missed.", "The remaining notes are on the crystal's structure and ground state.", "The gap in r²SCAN+rVV10 is typically 20 to 30% too narrow, by our tests."], "caution": "Some of these results are doubtful; see the notes after them.", "structure": {"cell": {"a": 6.723, "b": 8.158, "c": 14.003, "alpha": 103.33, "beta": 97.67, "gamma": 95.42}, "sites": [["Zn", "2i", 0.1216, 0.5028, 0.403], ["C", "2i", 0.0048, 0.5962, 0.8065], ["C", "2i", 0.024, 0.0834, 0.518], ["C", "2i", 0.0232, 0.2022, 0.4525], ["C", "2i", 0.0392, 0.7175, 0.9868], ["C", "2i", 0.0765, 0.8294, 0.1533], ["C", "2i", 0.099, 0.0929, 0.8607], ["C", "2i", 0.1125, 0.6175, 0.9023], ["C", "2i", 0.1382, 0.2053, 0.0273], ["C", "2i", 0.1786, 0.327, 0.2078], ["C", "2i", 0.2371, 0.4351, 0.736], ["C", "2i", 0.2486, 0.2268, 0.1265], ["C", "2i", 0.2879, 0.5391, 0.9124], ["C", "2i", 0.3504, 0.4461, 0.829], ["C", "2i", 0.3901, 0.7866, 0.4066], ["C", "2i", 0.4222, 0.1492, 0.1462], ["C", "2i", 0.4391, 0.2813, 0.3193], ["C", "2i", 0.4835, 0.8236, 0.7569], ["C", "2i", 0.506, 0.9566, 0.4541], ["O", "2i", 0.0405, 0.8458, 0.6373], ["O", "2i", 0.0969, 0.3593, 0.4978], ["O", "2i", 0.3113, 0.7065, 0.4649], ["O", "2i", 0.3713, 0.733, 0.3151], ["N", "2i", 0.0687, 0.5067, 0.7251], ["N", "2i", 0.1453, 0.7352, 0.0778], ["N", "2i", 0.2062, 0.1094, 0.9495], ["N", "2i", 0.2746, 0.3539, 0.3017], ["H", "2i", 0.0651, 0.1353, 0.5976], ["H", "2i", 0.1483, 0.0153, 0.7966], ["H", "2i", 0.162, 0.8437, 0.2269], ["H", "2i", 0.2849, 0.3684, 0.6684], ["H", "2i", 0.3702, 0.5558, 0.9866], ["H", "2i", 0.3485, 0.8784, 0.7371], ["H", "2i", 0.4035, -0.0118, 0.5919], ["H", "2i", 0.4795, 0.0691, 0.0856], ["H", "2i", 0.4854, 0.3832, 0.8323], ["H", "2i", 0.5119, 0.3054, 0.3962]], "relaxed_in": "r²SCAN+rVV10", "starting_structure": "a measured one from the Crystallography Open Database", "slab": {"atoms": 222, "thickness_A": 23.0, "surface_cell": {"a": 6.72, "b": 14.82, "gamma": 106.0}}}, "values": {"surface_energy_J_per_m2": 0.21, "ionisation_energy_eV": 6.01, "electron_affinity_eV": 3.45, "ionisation_energy_hse06_eV": 6.73, "electron_affinity_hse06_eV": 3.06, "gap_at_face_eV": 2.56, "tensile_surface_stress_averaged_over_directions_N_per_m": 0.1, "outer_atoms_move_out_from_slab_middle_A": {"C": -0.38}}, "ground_state": {"method": "r²SCAN+rVV10", "program": "dft", "energy_above_hull_meV_per_atom": 223, "magnetic_order": "none"}, "notes_on_the_results": {"notes": ["Relaxing forms new C–H bonds of 1.09 Å in place of severed ones.", "It moves H atoms by up to 2.5 Å, so the values are of a face that has rearranged, and may no longer end as it was cut.", "Another cut of this face gives 0.32 J/m².", "The remaining notes are on the crystal's structure and ground state.", "Its volume ends 8% smaller than in the measured structure from which it began. The calculation leaves out thermal and zero-point expansion."]}, "run_times": {"this_property": ["The learned potential PET-OMat, first guess at the structure, which DFT may not use (74 atoms): 39 s on 4 vCPUs (AMD EPYC).", "The learned potential PET-OMat, screening and relaxations of candidate slabs, 8 runs: from 9 s (at most 128 atoms) to 14 min (at most 200 atoms, 8 faces) on 16 vCPUs, summing to 46 min.", "r²SCAN+rVV10 relaxation in a fixed cell, 5 runs (6 k-points, cell with vacuum): from 2.7 min (148 atoms, 18 steps) to 4.4 min (222 atoms, 19 steps) on 16 vCPUs (AMD EPYC), summing to 17 min.", "r²SCAN+rVV10 single point, 17 runs: from 10 s (74 atoms, 24 k-points) to 8.8 min (222 atoms, 28 k-points, cell with vacuum) on 16 vCPUs (AMD EPYC), summing to 31 min.", "r²SCAN+rVV10 single point with band energies, 4 runs: from 9 s (74 atoms, 12 k-points, bands at 1 k-point) to 2.3 min (222 atoms, 6 k-points, bands at 17 k-points, cell with vacuum) on 16 vCPUs (AMD EPYC), summing to 4.5 min.", "HSE06 single point with band energies (74 atoms, 12 k-points, bands at 4 k-points): 36 s on 32 vCPUs (AMD EPYC).", "HSE06 single point, 2 runs (148 atoms, 2 k-points, cell with vacuum): 72 to 95 s each on 16 vCPUs (AMD EPYC).", "Together these used 27 vCPU-hours.", "These runs were for 5 cuts of its faces together."]}}